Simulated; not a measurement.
{"reaction": "[InHMe2]2 → 2 InHMe2", "what": "Splitting the dimer of hydridodimethylindium, in the gas", "ligands": {"Me": "methyl"}, "about": "Each species is calculated as one uncharged molecule in vacuum, in its lowest form found, whatever its form in a real solid, liquid or vapour. Molecules are chosen to fill series, and some have never been made.", "series": ["Splitting the dimer of MHMe2, in the gas", "Splitting the dimer of InMe2Z, in the gas"], "method": {"program": "The DFT code, in Gaussian basis sets, with all electrons and scalar relativity (X2C).", "structures": "Shapes, conformers and spins were searched with the learned potential OrbMol-v2. The lowest few of each spin were then relaxed in PBE0-D3(BJ), which also gave the harmonic vibrations. That used x2c-TZVPPall on C and H, and the energies' basis on other atoms.", "energies": "Single points on those structures, each with a search for lower electronic states, in x2c-TZVPPall (quadruple zeta from K on) with added diffuse functions, and with no counterpoise correction. Open shells are unrestricted, and so is a singlet where that lowers it. Each species has the spin that is lowest in ωB97M-V, which is the main method. ωB97M(2) is a double hybrid.", "CCSD(T)": "On restricted Hartree–Fock orbitals, in x2c-TZVPPall, plus MP2's change on going to x2c-QZVPPall with added diffuse functions. Hf to Hg instead have cc-pwCVTZ-PP and cc-pwCVQZ-PP, with core potentials. The valence is correlated, with any shells just under it, and the rest is frozen. It isn't extrapolated to a complete basis.", "thermal_terms": "An ideal gas at 1 bar, of rigid rotors with PBE0-D3(BJ)'s unscaled harmonic vibrations. The entropy of modes under about 100 cm⁻¹ is damped by Grimme's formula. Only one conformer counts, so entropies and free energies of floppy molecules are rough. All the methods share these terms, and the spin–orbit shift.", "charges_and_bond_orders": "Intrinsic charges and spin populations come from the DFT code's own form of intrinsic atomic orbitals, and bond orders are Wiberg–Mayer indices in similar orbitals.", "spin_orbit_coupling": "Its shift is that of self-consistent two-component PBE0, in a triple-zeta basis with spin–orbit core potentials on heavy atoms. A light degenerate radical has its first-order lowering instead, and a free F, Cl or Br atom has its hydride's shift plus that lowering (an atom's from the DFT code's built-in PBE atom)."}, "check_against_measurements": "This reaction counts as unchecked, as the check had too few cases like it. On 20 measured enthalpies of splitting dimers (halides of Li, Na, K, Al, Ga, In, Sn and Fe, and Al2Me6), ωB97M-V is off by a mean of 5 kJ/mol (3.1%), and passes the marks that were set beforehand.", "check_of_the_search": "Of 139 random reactions that were searched again, with 2.5 times the effort and other random starts, 0 of 263 species and 2 of 32 saddles came out over 4 kJ/mol lower. The largest fall in a barrier was 41 kJ/mol (13%). The reaction enthalpies moved by a mean of 0.1 kJ/mol (0.04%). That leaves out 1 whose repeat hadn't ended.", "products_less_reactants": {"enthalpy_at_298_K_kJ_per_mol": {"ωB97M-V": 91.5, "PBE0-D3(BJ)": 99.4, "r²SCAN-D4": 102.6, "ωB97M(2)": 98.3, "CCSD(T)": 99.3}, "agreement": "The 5 values agree on its sign. They span 11 kJ/mol, or 12% of ωB97M-V's.", "its_parts_kJ_per_mol": {"ωB97M-V electronic energy": 101.1, "spin–orbit shift": -0.3, "PBE0-D3(BJ) zero-point energy": -10.2, "heating to 298 K": 1.0}, "PBE0-D3(BJ)_entropy_at_298_K_J_per_mol_K": 184, "ωB97M-V_Gibbs_energy_at_1_bar_kJ_per_mol": {"298 K": 37, "500 K": -4, "700 K": -44}, "D3(BJ)_dispersion's_part_of_PBE0's_value_kJ_per_mol": 12.3}, "ceilings_on_the_rate": {"method": "A rough ceiling, as no path was searched: the equilibrium constant, times the rate at which the two products would rejoin if every collision of hard spheres 5 Å across did so, and at most kT/h. A barrier to rejoining, a change of spin or the need to line up makes the real rate lower, perhaps by powers of ten. It's the forward rate alone, in the high-pressure limit, so a small molecule at a reactor's pressure can be far slower, and a surface far faster. The rates aren't checked against measurements, and an error of 10 kJ/mol changes one 8-fold at 300 °C. The methods share their entropies, whose error can be tenfold too, and isn't in the spread.", "200 °C": {"log10_of_the_rate_per_s": {"ωB97M-V": 9.2, "PBE0-D3(BJ)": 8.3, "r²SCAN-D4": 8.0, "ωB97M(2)": 8.4, "CCSD(T)": 8.3}, "spread_across_methods_in_powers_of_ten": 1.2, "in_ωB97M-V": {"set_by": "the products' parting", "ΔH_kJ_per_mol": 91, "log10_of_the_prefactor_of_exp(−ΔH/RT)_per_s": 19.2}}, "300 °C": {"log10_of_the_rate_per_s": {"ωB97M-V": 11.0, "PBE0-D3(BJ)": 10.3, "r²SCAN-D4": 10.0, "ωB97M(2)": 10.4, "CCSD(T)": 10.3}, "spread_across_methods_in_powers_of_ten": 1.0, "in_ωB97M-V": {"set_by": "the products' parting", "ΔH_kJ_per_mol": 89, "log10_of_the_prefactor_of_exp(−ΔH/RT)_per_s": 19.2}}, "400 °C": {"log10_of_the_rate_per_s": {"ωB97M-V": 12.3, "PBE0-D3(BJ)": 11.7, "r²SCAN-D4": 11.4, "ωB97M(2)": 11.8, "CCSD(T)": 11.7}, "spread_across_methods_in_powers_of_ten": 0.9, "in_ωB97M-V": {"set_by": "the products' parting", "ΔH_kJ_per_mol": 88, "log10_of_the_prefactor_of_exp(−ΔH/RT)_per_s": 19.1}}}, "species": [{"species": "[InHMe2]2", "name": "hydridodimethylindium dimer", "formula": "C4H14In2", "spin": "singlet", "starts_relaxed": {"by the learned potential": 48, "by DFT, until clearly higher": 1}, "in_PBE0-D3(BJ)": {"bonds_to_the_centre": [{"ligand": "H", "count": 2, "binds": "bridging", "distances_Å": {"In–H": [1.956, 1.958]}, "sum_of_those_bonds'_orders": 0.9, "ligand's_intrinsic_charge_e": -0.2}, {"ligand": "Me", "count": 4, "distances_Å": {"In–C": 2.149}, "bond_order": 0.88, "relaxed_force_constant_N_per_m": 195, "ligand's_intrinsic_charge_e": -0.3}], "angles_degrees": {"C–In–C": [134], "C–In–H": [107], "H–In–H": [81]}, "distance_between_the_centres_Å": 2.965, "bond_order_between_the_centres": 0.33, "centre's_charge_e": {"intrinsic": 0.79, "Bader": 1.2}, "dipole_moment_D": 0.01, "highest_filled_level_eV": -7.29, "orbital_gap_eV": 6.86, "zero_point_energy_kJ_per_mol": 409.2, "entropy_at_298_K_J_per_mol_K": 491, "strongest_harmonic_infrared_bands_[cm⁻¹,km/mol]": [[529, 96], [736, 406], [1071, 305], [1162, 911], [1213, 536]], "atoms_Å": "In 0.000 0.000 0.000; H 0.282 0.112 -1.933; C 0.030 2.009 0.764; H 1.042 2.411 0.728; H -0.314 2.027 1.798; H -0.622 2.642 0.164; C 0.846 -1.864 0.655; H 0.450 -2.681 0.054; H 1.931 -1.841 0.547; H 0.605 -2.045 1.702; In -1.551 -0.254 -2.515; H -1.834 -0.364 -0.583; C -1.589 -2.265 -3.271; H -2.592 -2.683 -3.178; H -1.301 -2.285 -4.321; H -0.897 -2.885 -2.703; C -2.385 1.613 -3.179; H -2.048 2.420 -2.529; H -3.474 1.571 -3.153; H -2.070 1.827 -4.200"}}, {"species": "InHMe2", "name": "hydridodimethylindium", "formula": "C2H7In", "spin": "singlet", "starts_relaxed": {"by the learned potential": 16, "by DFT, until clearly higher": 1}, "in_PBE0-D3(BJ)": {"bonds_to_the_centre": [{"ligand": "H", "count": 1, "distances_Å": {"In–H": 1.738}, "bond_order": 0.9, "relaxed_force_constant_N_per_m": 178, "ligand's_intrinsic_charge_e": -0.2}, {"ligand": "Me", "count": 2, "distances_Å": {"In–C": 2.158}, "bond_order": 0.87, "relaxed_force_constant_N_per_m": 190, "ligand's_intrinsic_charge_e": -0.33}], "angles_degrees": {"C–In–C": [120], "C–In–H": [119, 121]}, "centre's_charge_e": {"intrinsic": 0.86, "Bader": 1.19}, "dipole_moment_D": 0.58, "highest_filled_level_eV": -7.2, "orbital_gap_eV": 5.99, "zero_point_energy_kJ_per_mol": 199.5, "entropy_at_298_K_J_per_mol_K": 337, "strongest_harmonic_infrared_bands_[cm⁻¹,km/mol]": [[330, 43], [450, 137], [707, 136], [740, 63], [1764, 290]], "atoms_Å": "In 0.000 0.000 0.000; H -0.787 -0.810 -1.321; C -1.087 1.377 1.258; H -1.017 1.059 2.300; H -0.637 2.370 1.189; H -2.137 1.447 0.980; C 2.093 -0.374 0.373; H 2.431 0.105 1.291; H 2.689 0.008 -0.460; H 2.279 -1.447 0.442"}}], "notes_on_the_results": {"remarks": ["The dimer is bridged by 2 H."]}, "run_times": ["search over shapes, conformers and spins, with the learned potential OrbMol-v2, 2 runs (10 to 20 atoms): 20 to 156 s each on 4 vCPUs (AMD EPYC).", "PBE0-D3(BJ) relaxations and vibrations, in the DFT code (20 atoms): 237 s on 8 vCPUs (AMD EPYC).", "single points in four functionals, with PBE0's charges and bond orders, in the DFT code (20 atoms): 140 s on 8 vCPUs (AMD EPYC).", "PBE0-D3(BJ) relaxations and vibrations, in the DFT code (10 atoms): 87 s on 4 vCPUs (AMD EPYC).", "single points in four functionals, with PBE0's charges and bond orders, in the DFT code (10 atoms): 69 s on 4 vCPUs (AMD EPYC).", "PBE0 single points without and with spin–orbit coupling, in the DFT code (20 atoms): 14 s on 8 vCPUs (AMD EPYC).", "CCSD(T) in a triple-zeta basis, and MP2 in a quadruple-zeta one, in the DFT code (20 atoms): 186 s on 32 vCPUs (AMD EPYC).", "PBE0 single points without and with spin–orbit coupling, in the DFT code (10 atoms): 8 s on 4 vCPUs (AMD EPYC).", "CCSD(T) in a triple-zeta basis, and MP2 in a quadruple-zeta one, in the DFT code (10 atoms): 32 s on 8 vCPUs (AMD EPYC)."]}